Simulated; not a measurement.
{"formula": "Lu2Mo3O12", "space_group": "Pbcn", "property": "point defect", "of": {"defect": "Nb on Mo's site", "site": ["Mo", "8d", 0.1439, 0.3939, 0.383]}, "method": {"name": "r²SCAN supercell at one k-point, searched from several starting structures in PBEsol, relaxed in VASP, given its energies by single points in our DFT code, corrected for its size, and set against HSE06's band edges", "program": "VASP 6.6.1 for the supercells' structures, with our DFT code for their energies, our DFT code for the band edges and the permittivity, and pydefect 0.10.1 for the correction", "known_error": "Twenty-four acceptors' levels were 0.26 eV from measured ones on average, and mostly too deep, and localised holes were up to 0.8 eV too deep; formation energies were 0.5 eV off for Schottky and Frenkel pairs, nearly all in halides, and a like calculation of neutral oxygen vacancies was 0.8 eV off. All those tests but the oxygen vacancies' had VASP's energies for the supercells, and not our DFT code's. The cells weren't relaxed again in our DFT code, which would usually change the energies only slightly. A capture's relaxation and emission peak are more sensitive to that."}, "notes": ["Where Nb has a partly filled d or f shell, its levels are less sure, since r²SCAN misplaces such a shell.", "The remaining notes are on the crystal's structure and ground state.", "In a wide-gap oxide of Ti, V, Nb, Ta, Mo or W, the gap in r²SCAN is typically 0 to 15% below the measured edge of absorption, by our tests."], "caution": "Some of these results are doubtful; see the notes after them.", "structure": {"cell": {"a": 13.753, "b": 9.877, "c": 9.982}, "sites": [["Lu", "8d", 0.1183, 0.2492, 0.0338], ["Mo", "4c", 0, 0.974, 0.25], ["Mo", "8d", 0.1439, 0.3939, 0.383], ["O", "8d", 0.0312, 0.3221, 0.4268], ["O", "8d", 0.0602, 0.1286, 0.8682], ["O", "8d", 0.0858, 0.0778, 0.1684], ["O", "8d", 0.1399, 0.4298, 0.9102], ["O", "8d", 0.1668, 0.3616, 0.2122], ["O", "8d", 0.2364, 0.3216, 0.4826]], "relaxed_in": "r²SCAN", "starting_structure": "a calculated one from the Materials Project"}, "values": {"host_band_gap_eV": 5.49, "stable_charges": [2, 1, 0, -1], "transition_levels": [{"charges": "+2/+1", "above_valence_band_eV": 1.2, "below_conduction_band_eV": 4.29}, {"charges": "+1/0", "above_valence_band_eV": null, "below_conduction_band_eV": null}, {"charges": "0/-1", "above_valence_band_eV": 1.99, "below_conduction_band_eV": 3.49, "kind": "hole localised at the defect"}], "formation_energy_with_fermi_level_at_valence_band_top_eV": {"+2": null, "+1": null, "0": 2.6, "-1": 4.6}, "formation_energy_with_fermi_level_in_mid_gap_eV": 1.86, "growth_for_these_energies": {"favours_the_defect": "most", "chemical_potentials_from_elements_at_0_K_eV": {"Nb": -7.39, "Mo": -5.08}, "in_equilibrium_with": ["O₂ gas at 1000 K and 1 bar", "solid LuNbO₄ from the Materials Project", "solid Nb₁₂MoO₃₃ (structure by analogy)"]}, "unpaired_electrons": {"+2": 1, "+1": null, "0": 1, "-1": 0}, "capture_of_a_carrier": {"charge_before": 0, "captures": "electron", "zero_phonon_line_eV": 3.49, "relaxation_energy_eV": 1.03, "mean_phonon_energy_meV": 62, "huang_rhys_factor": 16.7, "classical_barrier_to_nonradiative_capture_eV": 1.46, "emission_peak_if_radiative_eV": 2.46, "emission_width_at_300_K_eV": 0.65}}, "ground_state": {"method": "r²SCAN", "program": "our DFT code", "energy_above_hull_meV_per_atom": 0, "magnetic_order": "none"}, "notes_on_the_results": {"notes": ["Charges from +3 to −1 were calculated, in a supercell of 68 atoms whose images lie 9.9 Å apart. There, at one mean-value k-point, away from Γ, VASP relaxed 24 defect structures with PBEsol, and then, with r²SCAN, the best at each charge that the defect held. A relaxation stops, often at its first step in the second functional, once it is predicted to gain under 4 meV more in the first or 8 meV in the second, and that gain is counted. One that runs out of steps may have up to 50 meV left. The size correction (after Kumagai and Oba) uses a static permittivity of 6.7 to 7.3 by axis. Of two sites it is on the one that is lowest at a charge of −1, by 0.06 eV in PBEsol. Its other charges were started only there, and on another site its levels may differ.", "Aligned by the mean electrostatic potential, HSE06's valence-band top lies 0.72 eV below r²SCAN's, and its conduction-band bottom 0.37 eV above r²SCAN's, whose gap is 4.39 eV with the supercell's settings. Unless it is said below, a deep level stays put while those edges move, so its depth changes by that edge's shift.", "The formation energies and levels are from single points in our DFT code with r²SCAN, at the same k-point, on the structures that VASP relaxed: the perfect cell's and the defect's at charges of +3, +2, +1, 0 and −1, and also as the trapped hole distorts it. The elements' energies are our DFT code's too, as the chemical potentials are. The structures, the spins, the orbitals that decide which states count and the relaxation that follows a capture are VASP's. So are r²SCAN's own gap and band edges above, and the energy by which the perfect crystal traps a carrier, which therefore compares only roughly with the energies here.", "The level (+1/0) isn't settled, since if the localised hole comes out too deep, it comes out too near the valence band. At the level (0/−1) the hole is localised on a single O (one with 1 Lu and 1 Nb neighbours). Its energy is taken from the orbital that it empties, in the distorted cell with that orbital filled, since r²SCAN would spread it out, and moves with the valence-band top from r²SCAN to HSE06.", "At a charge of −1, it has 4 O at 1.86 Å, where Mo had 4 O at 1.76 Å. At a charge of +1, it has 5 O at 1.81 to 2.11 Å, where Mo had 4 O at 1.76 Å, and lies 1.2 Å off the site, and one O atom has moved 2.4 Å off its site, and two O have formed a bond of 1.55 Å. At a charge of +2, with one unpaired electron and 90% of the atoms' spin on two O, it has 5 O at 1.78 to 2.17 Å, where Mo had 4 O at 1.76 Å, and lies 1.3 Å off the site, and one O atom has moved 2.4 Å off its site, and two O have formed a bond of 1.36 Å. At a charge of 0 the defect has the localised hole. 68% of its orbital is on one O, with 16% on another O nearby. The first O's bond to Nb, of 1.86 Å, lengthens by 0.10 Å, and its bond to Lu, of 2.09 Å, lengthens by 0.16 Å.", "At a charge of 0 the defect can capture an electron from the conduction-band bottom, which frees 3.49 eV. The atoms then move, by 3.9 amu^½ Å in mass-weighted distance, and give 1.03 eV to phonons, so the emission peaks at 2.46 eV. Of that relaxation, 0.34 eV is the correction for the cell's size, mostly for the ions' polarisation beyond it. The motion and its forces are only those within the cell. By the forces that set off that motion, the phonons' mean energy is 62 meV, and so the Huang–Rhys factor is 17. That makes the band 0.60 eV wide at half its height in the cold, and 0.65 eV at 300 K. The two states' parabolas cross 1.5 eV up, which is the classical barrier to capture without light. Any error in HSE06's gap passes into these energies. Stiff modes rule the phonons' mean energy, so the Huang–Rhys factor is a lower bound. This isn't the light of a transition within Nb's own d or f shells, which wasn't calculated. The electron is taken from its band's edge, though by this method it first traps itself in this crystal, by 0.71 eV, which would lower the zero-phonon line by as much. In our tests in GaN, this method's emission peaks were 0.15 to 0.9 eV too low.", "By this method a hole also traps itself in the perfect crystal, by 0.65 eV, so no more than the rest of its depth binds it to the defect.", "O₂ is taken as no richer than at 1000 K and 1 bar, and all else is at 0 K. With the Fermi level less than 0.89 eV below the conduction-band bottom its energy is below zero, so it would form until it had pushed the Fermi level back.", "The charge +1 is stable by only 0.01 eV, which is within this method's error, so it may not be stable at all. This Nb has no valence electron left to give once the defect's charge is −1, so at +1 the further holes are on the host's atoms. Only the nearest neighbours are listed, so longer bonds may be left out. In such a compound of Mo, HSE06's gap may be too wide as well as too narrow, and the levels' depths err with it. The edges' error also passes into the formation energies of charged states, and of those with a shallow or localised carrier.", "With two or more holes, this defect may have a lower structure than the search found, since two O atoms can then bond, and not every pair was tried. So the values that this is likeliest to change aren't given, and the others are for the structures that were found.", "At one or more charges, the potentials at the distant atoms, on which the correction for the supercell's size is aligned, disagree among themselves. So that correction is unusually uncertain there, and the values that it's likeliest to spoil aren't given."]}, "run_times": {"this_property": ["Our DFT code, r²SCAN single point (68 atoms, 8 k-points): 43 s on 4 vCPUs (Intel Xeon 6975P-C).", "Our DFT code, HSE06 single point with band energies (68 atoms, 4 k-points, bands at 4 k-points): 17 min on 32 vCPUs (AMD EPYC).", "Our DFT code, r²SCAN single point with band energies (68 atoms, 3×3×3 k-mesh, bands at 4 k-points): 2.1 min on 4 vCPUs (Intel Xeon Platinum 8259CL).", "Our DFT code, r²SCAN DFPT Γ-point phonons, permittivity and Born charges with their ground state (68 atoms, 8 k-points, further k-points of its own for the field's response): 8.0 min on 16 vCPUs (AMD EPYC).", "pydefect, finite-size charge corrections, 35 runs: 2 to 5 s each on 4 vCPUs, summing to 94 s.", "Our DFT code, r²SCAN single point, 7 runs (68 atoms, 1 k-point): from 34 s (charged cell) to 2.9 min (spin-polarised) on 4 vCPUs (Intel Xeon), summing to 11 min.", "Our DFT code, r²SCAN single point with band energies (68 atoms, 3×3×3 k-mesh, bands at 11 k-points): 4.2 min on 4 vCPUs (Intel Xeon).", "Its runs, timed or not, include those on the perfect crystal, and any on an element, but not those behind its hull of competing phases."]}}